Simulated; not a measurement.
{"material": "amorphous Nb₀.₇Ta₀.₃O₂.₁₄N₀.₂₄ on 4H-SiC", "family": "amorphous insulators on GaN and silicon carbide", "design": {"channel": "4H-SiC", "host": "Nb", "guest": "Ta", "share": 0.3, "nitrogen": 0.1}, "what": "one cell of amorphous Nb₀.₇Ta₀.₃O₂.₁₄N₀.₂₄", "formula": "Nb21Ta9N8O63", "method": "Quenched from the melt with the learned potential PET-MAD, which also gave the vibrations, and relaxed with its cell in r²SCAN (our DFT code). The gap with vibrations is from one snapshot, so its difference from the gap at rest is noisy. A gap is at Γ. It passes over one filled level for every 20 anions, and up to as many empty ones that are spread over fewer than ten atoms. The optical permittivity is from r²SCAN in VASP.", "check_against_measurements": {"summary": "Barriers for holes were compared with 18 photoemission values from three groups, mostly of simple oxides on GaN. A change of insulator within one group's values was 0.63 eV off, against 1.03 eV for predicting no change, but among the metal oxides alone it was hardly better than predicting no change. Barriers for electrons failed the same check (1.6 eV off, no better than no change), and oxynitrides, the interface's own dipole and the other properties are unchecked.", "properties": {"barrier for holes": {"bar": "missed, with an error in a change of 0.63 eV, where 0.5 was allowed and predicting no change gives 1.03", "least_change_taken_as_resolved": "0.65 eV"}}, "failed": {"barrier for electrons": "an error in a change of 1.63 eV, against a bar of 0.50 and 1.60 for predicting no change"}}, "known_limit": "Against 12 measured cases on GaN and SiC, ten of this method's conduction edges were within about 0.8 eV, as often high as low. MgO's was about 3 eV too low, and that of an oxide of Al and Ti 1.5 eV too high. So a change in the barrier for electrons between insulators was no better than predicting none.", "caveats": ["By our own rule, a cell is partly crystallised if its cations' strongest Bragg peak is over half a perfect crystal's. Glassy ones have 0.15 to 0.4 of it, and some lie between.", "The hybrid's gaps of these glasses can miss those of real films by about 2 eV either way. Silica's is 9.9 eV against a measured 8.9 (Afanas'ev and Stesmans, 2000), and MgO's barriers on GaN are 2.3 eV for holes and 0.1 for electrons, against a measured 1.2 and 2.8 (Supardan and colleagues, 2019)."], "quench_ps": 13.8, "partly_crystallised": false, "gap_ev": {"r2scan": 3.118, "hse06": 3.975, "dielectric_dependent_pbe0": 4.737, "dielectric_dependent_pbe0_with_vibrations": 4.41}, "cations": {"Nb": {"anions_around": 5.333, "median_bond_angstrom": 1.951}, "Ta": {"anions_around": 5.333, "median_bond_angstrom": 1.955}}, "largest_force_left_ev_angstrom": 0.045, "structure_from_learned_potential": {"lattice_angstrom": [[12.159, 0.0, 0.0], [0.0, 12.159, 0.0], [0.0, 0.0, 12.159]], "sites_fractional": [["O", 0.0057, 0.7579, 0.4181], ["O", 0.5302, 0.2858, 0.3083], ["O", 0.1892, 0.3877, 0.2341], ["O", 0.7867, 0.4672, 0.1746], ["Ta", 0.3272, 0.7472, 0.1591], ["O", 0.8473, 0.0532, 0.2699], ["O", 0.0122, 0.6457, 0.1762], ["O", 0.9656, 0.4326, 0.2583], ["N", 0.2339, 0.71, 0.774], ["Nb", 0.4846, 0.46, 0.889], ["Nb", 0.348, 0.0411, 0.5137], ["O", 0.8349, 0.9024, 0.4212], ["O", 0.67, 0.4726, 0.3653], ["Nb", 0.2483, 0.0149, 0.2939], ["O", 0.6403, 0.1101, 0.2588], ["O", 0.4402, 0.7192, 0.5998], ["Nb", 0.7237, 0.9824, 0.3438], ["O", 0.4746, 0.5396, 0.7474], ["O", 0.2685, 0.1262, 0.4058], ["O", 0.8537, 0.3901, 0.9385], ["Ta", 0.5027, 0.8395, 0.6681], ["O", 0.8547, 0.6831, 0.5742], ["O", 0.2533, 0.0462, 0.6306], ["Nb", 0.2223, 0.3198, 0.8512], ["O", 0.951, 0.8018, 0.972], ["Nb", 0.4976, 0.1969, 0.8899], ["Nb", 0.913, 0.4195, 0.0881], ["O", 0.4602, 0.6765, 0.2244], ["O", 0.5268, 0.4663, 0.18], ["O", 0.8101, 0.5278, 0.7383], ["O", 0.3505, 0.1355, 0.9104], ["N", 0.624, 0.898, 0.2613], ["O", 0.0571, 0.4637, 0.0768], ["Ta", 0.518, 0.2714, 0.6402], ["Nb", 0.9683, 0.8877, 0.3397], ["O", 0.2961, 0.5508, 0.6036], ["Nb", 0.5194, 0.0047, 0.1676], ["Nb", 0.736, 0.6563, 0.6641], ["Ta", 0.9826, 0.6182, 0.4844], ["O", 0.9374, 0.8451, 0.2013], ["O", 0.4656, 0.558, 0.431], ["Nb", 0.596, 0.1959, 0.4118], ["N", 0.395, 0.0463, 0.2385], ["O", 0.3774, 0.2653, 0.1562], ["Ta", 0.5545, 0.5575, 0.3071], ["Ta", 0.9047, 0.7306, 0.0857], ["Nb", 0.7949, 0.1669, 0.1657], ["Nb", 0.8164, 0.4221, 0.3242], ["N", 0.4818, 0.7679, 0.8285], ["O", 0.6267, 0.5785, 0.5934], ["O", 0.3012, 0.9269, 0.4258], ["O", 0.3057, 0.7626, 0.0066], ["O", 0.4755, 0.9509, 0.564], ["O", 0.7528, 0.7507, 0.1101], ["O", 0.18, 0.1313, 0.1965], ["O", 0.4458, 0.3932, 0.5875], ["N", 0.3939, 0.9328, 0.7631], ["O", 0.8829, 0.5068, 0.4461], ["O", 0.6213, 0.8928, 0.0381], ["O", 0.6746, 0.9139, 0.8455], ["Ta", 0.6024, 0.7666, 0.1645], ["Nb", 0.6144, 0.7776, 0.9058], ["O", 0.911, 0.2662, 0.1228], ["O", 0.1886, 0.199, 0.7739], ["Ta", 0.6695, 0.0285, 0.9563], ["O", 0.3921, 0.5317, 0.9686], ["O", 0.0627, 0.6011, 0.6165], ["O", 0.2357, 0.6221, 0.1961], ["O", 0.0854, 0.9808, 0.3414], ["O", 0.1902, 0.2942, 0.0012], ["O", 0.6783, 0.2747, 0.1314], ["O", 0.5654, 0.6924, 0.0273], ["O", 0.5708, 0.323, 0.7726], ["O", 0.0887, 0.5615, 0.382], ["O", 0.723, 0.6843, 0.833], ["O", 0.4398, 0.1607, 0.7214], ["O", 0.653, 0.7939, 0.654], ["O", 0.4532, 0.8573, 0.1404], ["O", 0.871, 0.5855, 0.0047], ["Nb", 0.7844, 0.5197, 0.8897], ["Nb", 0.317, 0.811, 0.8561], ["O", 0.6389, 0.4994, 0.9233], ["N", 0.5359, 0.0947, 0.0297], ["O", 0.6428, 0.2724, 0.5391], ["N", 0.5075, 0.3229, 0.9844], ["Nb", 0.1907, 0.5816, 0.7049], ["O", 0.4672, 0.166, 0.4974], ["Nb", 0.2283, 0.2685, 0.1508], ["Nb", 0.1042, 0.5338, 0.2258], ["O", 0.1608, 0.4545, 0.7958], ["Nb", 0.4613, 0.5569, 0.5946], ["N", 0.7889, 0.0796, 0.0441], ["O", 0.6552, 0.6715, 0.2832], ["O", 0.2492, 0.8608, 0.2222], ["O", 0.2156, 0.9416, 0.8691], ["Nb", 0.2929, 0.0488, 0.79], ["O", 0.6591, 0.0555, 0.4612], ["O", 0.6353, 0.134, 0.8452], ["O", 0.7846, 0.2763, 0.3376], ["Ta", 0.5321, 0.3176, 0.1446], ["O", 0.3671, 0.3487, 0.8245]]}, "structure_after_r2scan": {"lattice_angstrom": [[12.022, -0.298, 0.139], [-0.298, 12.31, 0.099], [0.139, 0.099, 12.175]], "sites_fractional": [["O", 0.0121, 0.7539, 0.4267], ["O", 0.5396, 0.2659, 0.3055], ["O", 0.1778, 0.3861, 0.2399], ["O", 0.7841, 0.4796, 0.1863], ["Ta", 0.335, 0.746, 0.166], ["O", 0.8512, 0.0685, 0.2067], ["O", 0.0011, 0.6307, 0.1864], ["O", 0.9587, 0.424, 0.2625], ["N", 0.225, 0.691, 0.7869], ["Nb", 0.4724, 0.4526, 0.9003], ["Nb", 0.3737, 0.0455, 0.526], ["O", 0.8541, 0.9331, 0.3864], ["O", 0.6599, 0.4678, 0.371], ["Nb", 0.2745, 0.0152, 0.3061], ["O", 0.6499, 0.1024, 0.2019], ["O", 0.4521, 0.7211, 0.6246], ["Nb", 0.7393, 0.0042, 0.3051], ["O", 0.4416, 0.529, 0.7606], ["O", 0.3018, 0.126, 0.4095], ["O", 0.8442, 0.4056, 0.9423], ["Ta", 0.5166, 0.8519, 0.6916], ["O", 0.8536, 0.6826, 0.5679], ["O", 0.2579, 0.0352, 0.6278], ["Nb", 0.2012, 0.3006, 0.8603], ["O", 0.9796, 0.7918, 0.9766], ["Nb", 0.4793, 0.1977, 0.8816], ["Nb", 0.9092, 0.4382, 0.0902], ["O", 0.4634, 0.6731, 0.2328], ["O", 0.5226, 0.4637, 0.1927], ["O", 0.8146, 0.5399, 0.7455], ["O", 0.3374, 0.1175, 0.9115], ["N", 0.6342, 0.9022, 0.2533], ["O", 0.0588, 0.4705, 0.0777], ["Ta", 0.5087, 0.2803, 0.6414], ["Nb", 0.9918, 0.8804, 0.3426], ["O", 0.2847, 0.5568, 0.6032], ["Nb", 0.5296, 0.001, 0.1425], ["Nb", 0.7337, 0.6619, 0.6655], ["Ta", 0.9808, 0.6143, 0.4929], ["O", 0.9767, 0.8436, 0.2011], ["O", 0.4629, 0.563, 0.4443], ["Nb", 0.6269, 0.2231, 0.4199], ["N", 0.4036, 0.0428, 0.2107], ["O", 0.3697, 0.2736, 0.1654], ["Ta", 0.5489, 0.5574, 0.3179], ["Ta", 0.9193, 0.7309, 0.0939], ["Nb", 0.7867, 0.1727, 0.1072], ["Nb", 0.8121, 0.4264, 0.3301], ["N", 0.4711, 0.7579, 0.8457], ["O", 0.6184, 0.5733, 0.6144], ["O", 0.3438, 0.9343, 0.4265], ["O", 0.2965, 0.7644, 0.017], ["O", 0.4958, 0.9573, 0.5833], ["O", 0.7702, 0.7686, 0.1256], ["O", 0.187, 0.1305, 0.2191], ["O", 0.4364, 0.3959, 0.5921], ["N", 0.3878, 0.9263, 0.7724], ["O", 0.875, 0.5059, 0.4499], ["O", 0.6411, 0.8986, 0.0106], ["O", 0.6306, 0.9113, 0.8026], ["Ta", 0.6168, 0.7642, 0.1753], ["Nb", 0.6084, 0.7732, 0.9112], ["O", 0.9044, 0.2825, 0.103], ["O", 0.1718, 0.18, 0.784], ["Ta", 0.6559, 0.0335, 0.9114], ["O", 0.3889, 0.5188, 0.9917], ["O", 0.0526, 0.5902, 0.6254], ["O", 0.2343, 0.6207, 0.2043], ["O", 0.1135, 0.9714, 0.3556], ["O", 0.1703, 0.2751, 0.013], ["O", 0.6782, 0.2885, 0.1185], ["O", 0.5862, 0.6873, 0.0392], ["O", 0.5523, 0.3287, 0.7794], ["O", 0.0853, 0.5567, 0.3881], ["O", 0.7221, 0.6958, 0.8319], ["O", 0.4125, 0.1698, 0.7185], ["O", 0.66, 0.789, 0.6422], ["O", 0.4712, 0.8458, 0.1318], ["O", 0.8644, 0.5939, 0.0124], ["Nb", 0.7788, 0.5299, 0.8927], ["Nb", 0.3041, 0.8014, 0.8637], ["O", 0.6277, 0.5044, 0.918], ["N", 0.5329, 0.0841, 0.9993], ["O", 0.6465, 0.298, 0.5525], ["N", 0.5011, 0.3122, 0.99], ["Nb", 0.1805, 0.5673, 0.712], ["O", 0.4887, 0.1692, 0.5124], ["Nb", 0.2192, 0.2654, 0.1607], ["Nb", 0.1061, 0.5282, 0.2345], ["O", 0.1521, 0.4335, 0.7963], ["Nb", 0.4515, 0.5662, 0.6103], ["N", 0.7834, 0.1061, 0.9733], ["O", 0.6585, 0.6711, 0.2948], ["O", 0.268, 0.853, 0.2383], ["O", 0.1978, 0.9223, 0.8628], ["Nb", 0.2804, 0.0356, 0.7904], ["O", 0.6749, 0.0801, 0.4242], ["O", 0.6068, 0.133, 0.8054], ["O", 0.7724, 0.2786, 0.3541], ["Ta", 0.5299, 0.3207, 0.1493], ["O", 0.3504, 0.3315, 0.8488]]}, "run_times": ["r²SCAN and HSE06 on the channel's crystal in our DFT code (8 atoms): 8 s on 16 vCPUs (Intel Xeon).", "melt, quench and vibrations of the glass with PET-MAD, 6 runs (101 atoms): 1,889 to 2,760 s each on 4 vCPUs (AMD EPYC).", "r²SCAN relaxation of the glass in our DFT code, 6 runs (101 atoms): 226 to 754 s each on 16 vCPUs (Intel Xeon).", "levels of the glass in our DFT code, once with HSE06 and twice with dielectric-dependent PBE0, 6 runs (101 atoms): 436 to 620 s each on 16 vCPUs (Intel Xeon).", "melt and quench of the insulator on the channel with PET-MAD, 10 runs (271 atoms): 538 to 1,910 s each on 16 vCPUs (AMD EPYC, Intel Xeon).", "r²SCAN relaxation of the stack in our DFT code, 10 runs (367 atoms): 286 to 766 s each on 16 vCPUs (Intel Xeon)."]}